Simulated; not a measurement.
{"formula": "SrHBr", "space_group": "P4/nmm", "property": "relaxed structure and formation energy", "method": {"name": "r²SCAN", "program": "dft", "known_error": "On oxides and halides in our tests, it missed measured formation enthalpies by 0.07 eV per atom and volumes by 1% on average. Its competing phases and elements may have used one too. Put on one zero, their energies agreed within 0.13 meV per atom in nine of ten, but about one magnetic run in fifty ended in another state."}, "notes": ["A learned potential took the relaxation's first steps, and DFT finished it. No distortion of lower symmetry was looked for, except any that an order of spins or orbitals brings, so the crystal may be unstable against one.", "The hull is built from a list of measured and predicted phases of these elements, in the same method. Most of those were relaxed by a learned potential and then loosely by DFT, which in a few left the potential's cell as it was.", "The formation energy leaves out zero-point energy, which matters with so much hydrogen.", "Our list of phases has no other structure of this formula, so none was compared.", "The gap in r²SCAN is typically 20 to 30% too narrow, by our tests."], "values": {"formation_energy_eV_per_atom": -1.609, "energy_above_hull_meV_per_atom": 0, "cohesive_energy_eV_per_atom": 3.43, "band_gap_eV": 4.27, "gap_is_direct": true, "least_direct_gap_eV": 4.27, "density_g_per_cm3": 4.28, "volume_Å3_per_atom": 21.81, "magnetic_order": "none", "dimensions_of_bonding": 3, "is_polar": false, "nearest_neighbours_Å": {"Sr–H": 2.52, "Sr–Br": 3.21}, "neighbours": {"Sr": "4 H at 2.52 Å and 5 Br (4 at 3.21 and 1 at 3.42 Å) [1 more Br at 3.91 Å]", "H": "4 Sr at 2.52 Å", "Br": "5 Sr (4 at 3.21 and 1 at 3.42 Å)"}, "lowest_mixture_of_other_formulas": [{"formula": "Sr2H3Br", "space_group": "P-3m1", "share_of_atoms": 0.667, "formation_energy_eV_per_atom": -1.134, "structure_is_by_analogy": true}, {"formula": "SrBr2", "space_group": "Pnma", "share_of_atoms": 0.333, "formation_energy_eV_per_atom": -2.42, "structure_is_from": "the Materials Project"}], "energy_above_that_mixture_meV_per_atom": -46}, "measured": ["Measured at an unlisted temperature: a = 4.254 Å and c = 7.290 Å (Wyckoff, Crystal Structures, volume 1, 1963; COD 9009182). The relaxed volume is 0.8% smaller. Only the cell is compared, since that entry's coordinates are uncertain.", "Measured: density 4.24 g/cm³ (PbFCl type).", "Measured: density 4.22 g/cm³ (PbClF type, 298 K).", "Measured: volume 21.99 Å³/atom (diffraction)."], "structure": {"origin_choice": 2, "cell": {"a": 4.225, "c": 7.329}, "sites": [["Sr", "2c", 0.25, 0.25, 0.1866], ["H", "2a", 0.75, 0.25, 0], ["Br", "2c", 0.25, 0.25, 0.6531]], "relaxed_in": "r²SCAN", "before_relaxation": {"source": "a calculated one from the Materials Project", "space_group": "P4/nmm", "origin_choice": 2, "cell": {"a": 4.239, "c": 7.288}, "sites": [["Sr", "2c", 0.25, 0.25, 0.187], ["H", "2a", 0.75, 0.25, 0], ["Br", "2c", 0.25, 0.25, 0.6529]]}}, "notes_on_the_results": {"notes": ["Through its 4 H and 5 Br, Sr shares faces with 4 Sr, edges with 8 Sr, and corners with 4 Sr.", "The formation energy is relative to fcc Sr (ferromagnetic in r²SCAN, unlike the real metal; the moments lower that metal by about 8 meV per Sr atom), H₂ molecules and solid Br₂.", "The relaxed crystal is itself among the listed phases, one from the Materials Project, and the Materials Project or the COD lists a sample in its space group.", "No moments survive from a start with parallel spins.", "The band gap is direct, at Z."]}, "run_times": {"relaxation_and_ground_state": ["The learned potential PET-MAD, first guess at the structure, which DFT may not use (6 atoms): 13 s on 4 vCPUs (AMD EPYC).", "r²SCAN single point, 2 runs (6 atoms): 7 s (294 k-points) and 8 s (64 k-points, spin-polarised) on 4 vCPUs (Intel Xeon).", "r²SCAN relaxation (6 atoms, 64 k-points, 5 steps): 6 s on 4 vCPUs (Intel Xeon).", "r²SCAN single point with band energies, 2 runs (6 atoms, 64 k-points): 5 s (bands at 13 k-points) and 10 s (bands at 65 k-points) on 4 vCPUs (Intel Xeon).", "Together these used 3.3 vCPU-minutes."]}}